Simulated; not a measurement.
{"formula": "SrPa2N4", "space_group": "Cmcm", "property": "spin–orbit splittings at the band edges", "method": {"name": "r²SCAN with spin–orbit coupling", "program": "dft", "known_error": "In our tests on 11 semiconductors with no atom heavier than tellurium, r²SCAN's split-off energies were typically 5% under the measured ones (in Carrier and Wei, arXiv:cond-mat/0403409), while its gaps are usually too narrow, and its spin splittings have had only one test against measurement (Sakano et al., arXiv:1205.3005)."}, "notes": ["The bands, and so the gap, were made self-consistent with spin–orbit coupling, with no atom moved.", "The crystal has an inversion, which with time reversal keeps every level twofold, so no band's spins are split.", "Coordinates of k are in the reciprocal axes of the conventional cell.", "The remaining notes are on the crystal's structure and ground state.", "Few compounds of Pa have been made, so a missing competing phase is likelier than usual.", "The gap in r²SCAN is typically 20 to 30% too narrow, by our tests.", "With spin–orbit coupling a gap in r²SCAN is usually too narrow, so it needn't be nearer the real one than the gap without."], "values": {"r²SCAN_gap_without_the_coupling_eV": 1.14, "r²SCAN_gap_with_the_coupling_eV": 0.97, "valence_top_at": "zone-boundary point k = (0, 1, 0)", "conduction_bottom_at": "zone-boundary point k = (0, 1, 0)", "valence_spin_splitting_meV": 0, "valence_spin_splitting_coefficient_α_eV_Å": 0, "conduction_spin_splitting_meV": 0, "conduction_spin_splitting_coefficient_α_eV_Å": 0}, "structure": {"cell": {"a": 3.547, "b": 11.594, "c": 11.05}, "sites": [["Sr", "4c", 0, 0.104, 0.25], ["Pa", "8f", 0, 0.3653, 0.0717], ["N", "4a", 0, 0, 0], ["N", "4c", 0, 0.4437, 0.25], ["N", "8f", 0, 0.2595, 0.5974]], "relaxed_in": "r²SCAN", "starting_structure": "a calculated one from the Alexandria database"}, "ground_state": {"method": "r²SCAN", "program": "dft", "energy_above_hull_meV_per_atom": 67, "magnetic_order": "none"}, "notes_on_the_results": {"notes": ["Without the coupling, neither edge is a threefold level that lies clear of the other bands, so no split-off energy is given.", "The remaining notes are on the crystal's structure and ground state.", "The crystal lies 67 meV per atom above another structure of this formula, one built by analogy with a form of BaPa₂N₄, in space group Fd-3m."]}, "run_times": {"this_property": ["r²SCAN+SOC single point with band energies (14 atoms, 48 k-points, with a search for the band edges over many further k-points): 20 s on 16 vCPUs (AMD EPYC)."]}}